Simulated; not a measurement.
{"formula": "ZrNb2Ru", "space_group": "Immm", "property": "relaxed structure and formation energy", "method": {"name": "r²SCAN", "program": "dft", "known_error": "On alloys and other crystals with few anions or none in our tests, it missed measured formation enthalpies by 0.05 eV per atom and volumes by 1.5% on average. Its competing phases and elements may have used any of our builds. Put on one zero, their energies agreed within 0.13 meV per atom in nine of ten, but about one magnetic run in fifty ended in another state."}, "notes": ["A learned potential took the relaxation's first steps, and DFT finished it. No distortion of lower symmetry was looked for, except any that an order of spins or orbitals brings, so the crystal may be unstable against one.", "The hull is built from a list of measured and predicted phases of these elements, in the same method. Most of those were relaxed by a learned potential and then loosely by DFT, which in a few left the potential's cell as it was.", "In our tests the cohesive energies of 22 transition metals missed by 0.4 eV per atom on average, and a compound carries its elements' errors in proportion.", "The states at the Fermi level are averaged over about 0.1 eV.", "The formation energy is relative to ω-Zr (lower in r²SCAN than its usual form), bcc Nb and hcp Ru.", "Our list of phases has no other structure of this formula, so none was compared."], "values": {"formation_energy_eV_per_atom": -0.304, "energy_above_hull_meV_per_atom": 56, "cohesive_energy_eV_per_atom": 6.52, "band_gap_eV": 0.0, "states_at_fermi_level_per_eV_per_atom": 0.52, "unenhanced_sommerfeld_coefficient_mJ_per_K2_per_mol_of_atoms": 1.22, "density_g_per_cm3": 8.83, "volume_Å3_per_atom": 17.77, "magnetic_order": "none", "dimensions_of_bonding": 3, "is_polar": false, "nearest_neighbours_Å": {"Zr–Ru": 2.78, "Nb–Nb": 2.79}, "neighbours": {"Zr": "4 Ru at 2.78 Å, 8 Nb (4 at 3.01 and 4 at 3.23 Å) and 2 Zr at 3.26 Å", "Nb": "6 Nb (4 at 2.79 and 2 at 3.26 Å), 4 Ru (2 at 2.83 and 2 at 3.39 Å) and 4 Zr (2 at 3.01 and 2 at 3.23 Å)", "Ru": "4 Zr at 2.78 Å, 8 Nb (4 at 2.83 and 4 at 3.39 Å) and 2 Ru at 3.26 Å"}, "lowest_mixture_of_other_formulas": [{"formula": "ZrRu", "space_group": "Pm-3m", "share_of_atoms": 0.5, "formation_energy_eV_per_atom": -0.72, "structure_is_from": "the Materials Project"}, {"formula": "Nb", "share_of_atoms": 0.5}], "energy_above_that_mixture_meV_per_atom": 56}, "structure": {"cell": {"a": 3.257, "b": 4.51, "c": 9.679}, "sites": [["Zr", "2a", 0, 0, 0], ["Nb", "4j", 0.5, 0, 0.2612], ["Ru", "2c", 0.5, 0.5, 0]], "relaxed_in": "r²SCAN", "before_relaxation": {"source": "a calculated one from the Alexandria database", "space_group": "Immm", "cell": {"a": 3.272, "b": 4.546, "c": 9.671}, "sites": [["Zr", "2a", 0, 0, 0], ["Nb", "4j", 0.5, 0, 0.2605], ["Ru", "2c", 0.5, 0.5, 0]]}}, "notes_on_the_results": {"notes": ["No lower state came from starting with parallel spins."]}, "run_times": {"relaxation_and_ground_state": ["The learned potential PET-MAD, first guess at the structure, which DFT may not use (4 atoms): 12 s on 4 vCPUs (AMD EPYC).", "r²SCAN single point, 4 runs (4 atoms): from 6 s (480 k-points, light settings) to 9 s (480 k-points, spin-polarised, light settings) on 4 vCPUs (AMD EPYC), summing to 30 s.", "r²SCAN relaxation (4 atoms, 540 k-points, 7 steps): 15 s on 4 vCPUs (AMD EPYC).", "r²SCAN relaxation (4 atoms, 3,000 k-points, 8 steps): 18 s on 16 vCPUs (AMD EPYC).", "r²SCAN single point with band energies (4 atoms, 576 k-points, bands at 478 k-points): 15 s on 4 vCPUs (AMD EPYC).", "Together these used 9.6 vCPU-minutes."]}}